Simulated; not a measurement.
{"formula": "NH4TcO4", "space_group": "I4_1/a", "property": "spin–orbit splittings at the band edges", "method": {"name": "r²SCAN with spin–orbit coupling", "program": "dft", "known_error": "In our tests on 11 semiconductors with no atom heavier than tellurium, r²SCAN's split-off energies were typically 5% under the measured ones (in Carrier and Wei, arXiv:cond-mat/0403409), while its gaps are usually too narrow, and its spin splittings have had only one test against measurement (Sakano et al., arXiv:1205.3005)."}, "notes": ["The bands, and so the gap, were made self-consistent with spin–orbit coupling, with no atom moved.", "The crystal has an inversion, which with time reversal keeps every level twofold, so no band's spins are split.", "The remaining notes are on the crystal's structure and ground state.", "In a crystal of molecules, the gap in r²SCAN+rVV10 was typically 35 to 45% narrower than by G₀W₀ in our tests."], "values": {"r²SCAN_gap_without_the_coupling_eV": 3.8, "r²SCAN_gap_with_the_coupling_eV": 3.8, "valence_top_at": "Γ", "conduction_bottom_at": "Γ", "valence_spin_splitting_meV": 0, "valence_spin_splitting_coefficient_α_eV_Å": 0, "conduction_spin_splitting_meV": 0, "conduction_spin_splitting_coefficient_α_eV_Å": 0}, "structure": {"origin_choice": 2, "cell": {"a": 5.692, "c": 12.951}, "sites": [["N", "4a", 0, 0.25, 0.125], ["H", "16f", 0.1119, 0.1532, 0.1701], ["Tc", "4b", 0, 0.25, 0.625], ["O", "16f", 0.1195, 0.0348, 0.7013]], "relaxed_in": "r²SCAN+rVV10", "starting_structure": "a measured one from the Crystallography Open Database"}, "ground_state": {"method": "r²SCAN+rVV10", "program": "dft", "energy_above_hull_meV_per_atom": 97, "magnetic_order": "none"}, "notes_on_the_results": {"notes": ["Without the coupling, neither edge is a threefold level that lies clear of the other bands, so no split-off energy is given.", "The remaining notes are on the crystal's structure and ground state.", "Its volume ends 5% smaller than in the measured structure from which it began. The calculation leaves out thermal and zero-point expansion."]}, "run_times": {"this_property": ["r²SCAN single point, 2 runs (20 atoms): 6 s (4×4×4 k-mesh) and 10 s (200 k-points) on 4 vCPUs (AMD EPYC).", "r²SCAN single point with band energies (20 atoms, 4×4×4 k-mesh, bands at 44 k-points): 6 s on 16 vCPUs (AMD EPYC).", "r²SCAN single point with band energies (20 atoms, 4×4×4 k-mesh, bands at 3 k-points): 7 s on 4 vCPUs (AMD EPYC).", "r²SCAN+SOC single point with band energies (20 atoms, 4×4×4 k-mesh, with a search for the band edges over many further k-points): 6 s on 16 vCPUs (AMD EPYC).", "Together these used 4.7 vCPU-minutes."]}}